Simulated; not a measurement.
{"formula": "GdTa7O19", "space_group": "P-6c2", "property": "vacancy", "of": {"defect": "O vacancy", "site": ["O", "4h", "1/3", "2/3", 0.1669], "charge": 0}, "method": {"name": "r²SCAN supercell, relaxed in a fixed cell", "program": "dft", "known_error": "In 25 pure metals the vacancy's energy was 0.3 eV from the measured one on average and up to 1.1 eV off, and O's in twelve oxides 0.8 eV and up to 1.9; no alloy or metallic compound was checked, and of magnetic compounds only two oxides, whose O vacancies were 0.3 and 0.9 eV too high."}, "notes": ["It is in a ferromagnetic supercell of 162 atoms that repeats every 10.8 Å.", "In the compound the chemical potential of O is at most its element's, and wherever it is lower, the vacancy costs less by as much.", "Only the neutral defect was calculated, though in a crystal with a gap a charged one may cost less.", "An element's sites are numbered in the order in which the structure lists them.", "The values leave out spin–orbit coupling.", "The remaining notes are on the crystal's structure and ground state.", "In a wide-gap oxide of Ti, V, Nb, Ta, Mo or W, the gap in r²SCAN is typically 0 to 15% below the measured edge of absorption, by our tests.", "With spin–orbit coupling a gap in r²SCAN is usually too narrow, so it needn't be nearer the real one than the gap without.", "r²SCAN can choose the wrong magnetic order, or give one to a crystal that really has none."], "caution": "The crystal's structure or ground state is in some doubt; see the notes after the results.", "values": {"formation_energy_with_its_atom_put_in_its_element_eV": 4.7, "the_same_with_no_atom_moved_eV": 5.59, "element_as": "O₂ molecules", "change_of_net_moment_muB": 0.0}, "structure": {"cell": {"a": 6.219, "c": 19.933}, "sites": [["Gd", "2a", 0, 0, 0], ["Ta", "2c", "1/3", "2/3", 0], ["Ta", "12l", 0.0268, 0.3338, 0.1559], ["O", "4g", 0, 0, 0.1315], ["O", "4h", "1/3", "2/3", 0.1669], ["O", "6k", 0.044, 0.2899, 0.25], ["O", "12l", 0.0969, 0.3809, 0.0563], ["O", "12l", 0.4205, 0.0871, 0.6534]], "relaxed_in": "r²SCAN", "starting_structure": "a calculated one from the Materials Project"}, "ground_state": {"method": "r²SCAN", "program": "dft", "energy_above_hull_meV_per_atom": 0, "magnetic_order": "ferromagnetic", "kind_of_order_is_decided_in_this_method": false}, "notes_on_the_results": {"notes": ["Of the sites that DFT relaxed, the cheapest is O2.", "Relaxing moves the nearest atoms: 3 Ta by 0.08 Å inwards; 3 O by 0.22 Å inwards.", "The crystal's gap in r²SCAN is 3.74 eV, and the vacancy leaves 2.0 electrons in it, about 2.4 eV above the valence band.", "A learned potential (PET-OMat) gave DFT its first guesses, and found no other low minimum by pushing the atoms around this vacancy. Also relaxed: O1, 0.40 eV higher (its largest move is O's 0.27 Å and its highest filled level lies about 2.3 eV above the valence band); O5, 1.09 eV higher (its largest move is O's 0.32 Å and its highest filled level lies about 2.9 eV above the valence band); O4 from the undistorted crystal, 1.98 eV higher (its largest move is O's 0.14 Å and its highest filled level lies about 2.9 eV above the valence band); O3 from the undistorted crystal, 2.09 eV higher; O4 from its first guess, 2.39 eV higher; O3 from its first guess, 2.40 eV higher.", "The remaining notes are on the crystal's structure and ground state.", "The magnetic order is undecided, since the lowest states are too close to rank with confidence.", "The ground state's band edges weren't searched for again with spin–orbit coupling, so its gap with that may be too wide."]}, "run_times": {"this_property": ["Choice of a supercell: 1 s on 16 vCPUs (AMD EPYC).", "The learned potential PET-OMat, relaxations of a supercell with a vacancy (161 atoms, 5 defect positions): 6.8 min on 16 vCPUs (AMD EPYC).", "r²SCAN relaxation in a fixed cell, 9 runs (4 k-points, spin-polarised): from 1.9 min (162 atoms, 8 steps) to 6.2 min (161 atoms, 12 steps) on 16 vCPUs (AMD EPYC), summing to 33 min.", "r²SCAN single point, 9 runs (spin-polarised): from 39 s (54 atoms, 54 k-points) to 4.0 min (161 atoms, 18 k-points) on 16 vCPUs (AMD EPYC), summing to 16 min.", "r²SCAN single point (54 atoms, 12 k-points, spin-polarised): 50 s on 4 vCPUs (AMD EPYC).", "Together these used 15 vCPU-hours.", "Its runs, timed or not, include those on the perfect crystal, but not any shared ones behind its element's energy."]}}